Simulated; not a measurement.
{"formula": "Ho4Ir7Ge6", "space_group": "Im-3m", "property": "orbital make-up of the electronic states", "method": {"name": "r²SCAN, with Löwdin's projections of the states", "program": "our DFT code", "known_error": "In our tests on 61 crystals, our DFT code and VASP agreed within 0.05 eV on a centre and 1 point on a share nine times in ten, but another choice of orbitals often changes a share by 10 to 60% of itself, and typically moves a centre by 0.1 eV, or by 0.3 for an early metal's d and 0.7 for a metal's p."}, "notes": ["Our DFT code projects the states on free atoms' orbitals, made orthogonal by Löwdin's method, and our own script averages over energy, so counts and shares are approximate.", "A shell's centre is the mean energy of the middle 80% of its filled states, over all its element's atoms, and its marks are the means around their 10% and 90% points. Its count includes its share of the bonds, so a formally empty shell has one too.", "Energies are from the Fermi level, and states are counted down to −12 eV, or −17 for Ho 5d, Ge 4s and Ge 4p. A shell may have gaps between its marks, so its centre is a mean and needn't be a level. Weight in a distant band can pull a mark far out, and the centre too.", "Densities of states are of both spins, and are converged to about 5%, except beside narrow peaks and in dips. Those at the Fermi level are averaged over about 0.1 eV, so beside a steep edge they take in its tail.", "The rest of the states lies in shells that aren't named, such as most elements' outer s, or in no orbital, as between the atoms. Most metals' empty p shells aren't projected on, so their neighbours' counts and shares take in part of that weight.", "The d shell of Ho is wide enough to take in part of the neighbours' states, so its weight in the filled states and at the Fermi level can be too high.", "These states are calculated without spin–orbit coupling, which would split Ir 5d.", "The remaining notes are on the crystal's structure and ground state.", "Ho is calculated as trivalent, with its 4f electrons held in the core, so their moment and levels are left out. Its PAW file is pslibrary's, regenerated with an added f projector that was set by agreement with VASP.", "The ground state's values with spin–orbit coupling are our DFT code's without it, plus the changes that VASP finds in r²SCAN, since our DFT code can't add it with our PAW files that hold 4f electrons in the core."], "values": {"filled_shells": {"Ho 5d": {"electrons_per_atom": 2.2, "centre_eV": -3.57, "lower_mark_eV": -8.2, "upper_mark_eV": -0.9}, "Ir 5d": {"electrons_per_atom": 8.0, "centre_eV": -3.02, "lower_mark_eV": -5.3, "upper_mark_eV": -1.1}, "Ge 4s": {"electrons_per_atom": 1.3, "centre_eV": -9.48, "lower_mark_eV": -11.2, "upper_mark_eV": -4.7}, "Ge 4p": {"electrons_per_atom": 2.9, "centre_eV": -3.8, "lower_mark_eV": -6.6, "upper_mark_eV": -1.0}}, "states_at_the_fermi_level_per_eV_per_atom": 0.3, "mean_states_per_eV_per_atom_in_ranges_from_the_fermi_level": {"−1.5 to 0 eV": 0.59, "−0.3 to 0 eV": 0.31, "0 to 0.3 eV": 0.31, "0 to 1.5 eV": 0.26}, "shares_at_the_fermi_level_percent": {"Ir 5d": 49, "Ho 5d": 27, "Ge 4p": 14, "Ge 4s": 1, "the rest": 9}, "states_at_the_fermi_level_per_eV_per_atom_of_its_element": {"Ho 5d": 0.34, "Ir 5d": 0.35, "Ge 4s": 0.008, "Ge 4p": 0.12}}, "structure": {"cell": {"a": 8.326}, "sites": [["Ho", "8c", 0.25, 0.25, 0.25], ["Ir", "2a", 0, 0, 0], ["Ir", "12d", 0.25, 0, 0.5], ["Ge", "12e", 0.3187, 0, 0]], "relaxed_in": "r²SCAN", "starting_structure": "a calculated one from the Materials Project"}, "ground_state": {"method": "r²SCAN", "program": "our DFT code", "energy_above_hull_meV_per_atom": 0, "magnetic_order_without_4f_moments": "none"}, "notes_on_the_results": {"notes": ["Within 1.5 eV of the Fermi level the density of states, per eV and atom and averaged over about 0.1 eV, is highest (1.22) at −1.30 eV. Within 1.5 eV of the Fermi level it is lowest (0.11) at +0.65 eV."]}, "run_times": {"this_property": ["Our DFT code, r²SCAN single point with density of states (17 atoms, 6×6×6 k-mesh, 11×11×11 k-mesh for the density of states): 19 s on 16 vCPUs (AMD EPYC)."]}}